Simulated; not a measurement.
{"formula": "Mn2Rh3Ir3", "space_group": "Pmmm", "property": "magnetic ground state among collinear orders", "method": {"name": "r²SCAN", "program": "dft", "known_error": "On metals of V to Ni other than oxides and halides in our tests, it told rightly whether a magnet has a net moment or is an antiferromagnet in 82 of 96, made strong magnets' net moments 14% too large on average, and gave moments to 13 of 22 that have no magnetic order. Its competing phases and elements may have used any of our builds. Put on one zero, their energies agreed within 0.13 meV per atom in nine of ten, but about one magnetic run in fifty ended in another state."}, "notes": ["The moments are spins alone, and a site's is that within a sphere whose radius is about 0.4 of its atom's shortest bond.", "The values with spin–orbit coupling rest on a further run, with no atom moved and the spins started along c. All the others leave it out.", "Plain r²SCAN's moments in the antiferromagnetic metals that we tested were about right where the measured ones are large, but 1 to 2 μB too high where those are about 2 μB or less. Plain r²SCAN also gives moments, small or large, to many metals that have no magnetic order."], "caution": "Some of these results are doubtful; see the notes after them.", "values": {"magnetic_order": "antiferromagnetic", "kind_of_order_is_decided_in_this_method": true, "net_moment_μB_per_formula_unit": 0.0, "site_moments_μB": {"Mn": [3.56, -3.56]}, "with_spin_orbit": {"sizes_of_spin_moments_μB": {"Mn": 3.56}}, "without_it_on_the_same_k_points": {"sizes_of_spin_moments_μB": {"Mn": 3.56}}, "list_of_orders": [{"order": "the ground state's order (spins opposed in none of the Mn–Mn pairs at 3.78 Å and 2/5 at 3.81 Å)", "energy_meV_per_magnetic_atom": -70}, {"order": "spins opposed in all of the Mn–Mn pairs at 3.78 Å and 1/5 at 3.81 Å", "energy_meV_per_magnetic_atom": -56}, {"order": "spins opposed in none of the Mn–Mn pairs at 3.78 Å and 3/5 at 3.81 Å", "energy_meV_per_magnetic_atom": -48}, {"order": "spins opposed in none of the Mn–Mn pairs at 3.78 Å and 1/5 at 3.81 Å", "energy_meV_per_magnetic_atom": -47}, {"order": "parallel spins", "energy_meV_per_magnetic_atom": 0}]}, "structure": {"cell": {"a": 3.798, "b": 3.823, "c": 7.605}, "sites": [["Mn", "2q", 0, 0, 0.2499], ["Rh", "1e", 0, 0.5, 0], ["Rh", "2t", 0.5, 0.5, 0.2498], ["Ir", "1b", 0.5, 0, 0], ["Ir", "1d", 0.5, 0, 0.5], ["Ir", "1g", 0, 0.5, 0.5]], "relaxed_in": "r²SCAN", "starting_structure": "a calculated one from the Alexandria database"}, "ground_state": {"method": "r²SCAN", "program": "dft", "energy_above_hull_meV_per_atom": 20}, "notes_on_the_results": {"notes": ["By their coarse meshes of k-points, the list's energies can be several meV off.", "Spins are parallel out to 3.80 Å, and opposed in all of the Mn–Mn pairs at 3.82 Å and in 2/3 at 5.38 Å. The spins form alternating (010) layers, 3.8 Å apart.", "This is the lowest state found from 17 collinear starts. The list's distances and energies, per Mn, are from rougher runs with fewer k-points, on the structure relaxed from parallel spins. With the two compared states relaxed and with the full k-points, this state lies 76 meV per Mn below parallel spins. The list leaves out further states, from −46 up."]}}